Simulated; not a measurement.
{"material": "amorphous Si₆₉Al₁₆Ti₁₅ oxide", "nominal_atomic_percent": {"Al": 5.48, "O": 65.75, "Si": 23.63, "Ti": 5.14}, "how_its_cells_were_made": "The learned potential PET-MAD-S 1.6 cooled 6 melts of about 102 atoms (starting temperature 4000 to 4500 K) at 87 to 98 K/ps, with its pressure corrected to DFT's, to 45% of their starting temperature, and then to 300 K in a few ps. VASP, in r²SCAN+rVV10 without spin, then relaxed each glass's atoms and volume at 0 K. Springs kept the hot anions from pairing. So fast a quench leaves more disorder than a real glass has, and the composition may really crystallise or unmix.", "cell": "Number 4 of 6. One cell's values scatter about the glass's.", "atoms_in_the_cell": {"Al": 6, "O": 67, "Si": 24, "Ti": 5}, "structure": {"method": "A learned potential's quench, last relaxed in r²SCAN+rVV10 by our DFT code.", "cubic_cell_side_angstrom": 11.499, "positions_angstrom": {"Al": [[2.95, 5.3, 5.52], [10.16, 8.92, 8.38], [9.39, 2.74, 6.94], [5.38, 9.22, 4.26], [8.66, 11.4, 8.01], [5.74, 6.19, 4.2]], "O": [[8.5, 5.63, 9.17], [11.48, 9.06, 9.44], [3.81, 10.02, 8.08], [5.04, 7.82, 7.68], [11.35, 5.78, 9.97], [3.67, 8.83, 4.63], [3.84, 6.19, 4.19], [7.86, 11.04, 4.53], [3.07, 11.04, 2.59], [2.24, 1.94, 3.43], [9.04, 3.02, 11.0], [0.71, 1.09, 8.11], [9.96, 10.32, 7.21], [0.39, 0.01, 5.77], [8.54, 1.19, 6.67], [6.11, 4.51, 3.83], [0.31, 7.08, 0.87], [6.33, 1.96, 5.03], [8.06, 10.18, 11.39], [3.8, 8.0, 10.28], [1.73, 7.64, 3.11], [2.43, 1.99, 9.94], [2.91, 6.97, 0.98], [10.2, 9.96, 4.55], [0.5, 0.2, 2.41], [5.54, 10.44, 3.05], [6.71, 2.47, 0.44], [4.23, 9.36, 0.98], [8.21, 4.08, 7.01], [4.09, 3.21, 4.87], [1.02, 11.26, 10.34], [9.76, 0.91, 3.44], [5.25, 2.32, 2.66], [4.21, 2.88, 0.25], [1.88, 7.52, 8.19], [6.11, 5.45, 8.31], [7.25, 7.68, 10.48], [2.12, 1.84, 6.06], [1.26, 5.14, 2.33], [0.27, 5.34, 7.23], [7.33, 5.05, 11.39], [5.78, 10.15, 5.82], [6.9, 11.26, 7.63], [1.94, 6.85, 5.53], [9.27, 0.92, 9.28], [6.1, 9.72, 9.48], [11.33, 2.69, 2.1], [10.03, 3.37, 8.58], [10.32, 7.25, 7.82], [3.86, 5.54, 6.97], [11.39, 2.08, 10.41], [6.2, 6.29, 5.88], [10.74, 4.72, 0.75], [0.31, 8.87, 6.29], [5.02, 0.41, 0.91], [7.09, 3.36, 9.38], [1.67, 3.71, 0.32], [8.99, 10.13, 2.28], [1.8, 4.15, 4.97], [10.94, 2.45, 6.21], [8.61, 9.52, 8.99], [1.77, 9.14, 11.48], [9.83, 0.65, 0.88], [2.26, 1.28, 0.9], [9.4, 6.79, 11.38], [10.7, 9.81, 0.26], [6.08, 7.77, 3.65]], "Si": [[1.56, 6.67, 1.83], [7.48, 9.28, 10.16], [1.04, 1.21, 9.66], [8.05, 6.31, 10.65], [9.21, 10.89, 3.68], [0.63, 1.42, 6.53], [5.53, 3.05, 4.08], [10.85, 6.12, 11.49], [7.49, 3.46, 10.97], [11.0, 10.2, 5.91], [10.72, 1.18, 2.16], [5.3, 2.0, 1.08], [9.38, 10.57, 0.77], [0.48, 9.81, 10.77], [2.83, 7.54, 4.3], [7.44, 4.56, 8.34], [3.18, 8.4, 0.23], [5.29, 6.23, 7.15], [4.51, 10.69, 1.88], [2.03, 0.72, 2.39], [2.67, 2.51, 11.46], [9.9, 2.29, 9.85], [0.52, 3.99, 1.42], [2.52, 2.74, 4.79]], "Ti": [[0.69, 7.18, 6.93], [5.57, 9.87, 7.69], [6.96, 0.42, 5.77], [10.51, 5.41, 8.44], [3.45, 8.3, 8.58]]}}, "density": {"method": "The volume that VASP's r²SCAN+rVV10 gave after the learned potential's quench.", "known_error": "It was 4% from the measured density (root mean square) in 45 oxide glasses and dense films.", "g_per_cm3": 2.34}, "thermal_conductivity": {"method": "Calculated by the harmonic theory of Allen and Feldman, in r²SCAN+rVV10 without spin, by our plane-wave PAW DFT code. That relaxed the cell's atoms again at its volume, to 0.003 eV/Å, and found its force constants by perturbation theory, at 500 eV and Γ. They were interpolated to 4×4×4 wavevectors, with the long-ranged forces of the Born charges. A mode's diffusivity sums its couplings to the others by the heat flux, and we gave that sum's delta function a Gaussian's standard deviation of 1.4 meV, which is four spacings of the lower half of the modes. The modes have Bose–Einstein statistics, and the structure is frozen at every temperature. Anharmonicity, the long free paths of sound waves, any electrons' heat and a film's interfaces are left out.", "known_error": "It usually reads low, and it failed its check on films. For about 55 bulk oxide glasses at room temperature, it gave a median 0.8 of the measured value, and 0.65 to 1.1 for eight in ten. About a quarter of those were measured as diffusivities, which we multiplied by our own heat capacities. For 19 oxide and nitride films the median was 0.8 too, but that range was 0.5 to 1.6, and it predicted the changes between one laboratory's films no better than assuming none. In–Zn and In–Ga–Zn oxides read 0.45 to 0.75, and no oxide of Hf or Zr could be checked. Other temperatures are nearly unchecked, and the cold values can be much lower still, as Si₃N₄'s was at 100 K.", "cautions": ["Some of these results are doubtful; see the notes after them."], "at_300_k_w_per_m_k": 0.85, "along_x_y_and_z_at_300_k_w_per_m_k": [0.756, 0.904, 0.89], "by_temperature_w_per_m_k": {"100 K": 0.434, "150 K": 0.595, "200 K": 0.707, "250 K": 0.788, "300 K": 0.85, "400 K": 0.935, "500 K": 0.988, "600 K": 1.02}, "notes_on_the_results": {"cautions": ["In this cell, some interpolated modes away from Γ are imaginary, and are left out."]}}, "dielectric_response": {"method": "Perturbation theory in r²SCAN+rVV10 by our DFT code, on a shifted 2×2×2 mesh, with the ions' part from the harmonic modes at Γ. One soft mode can dominate that part in a cell.", "known_error": "These weren't themselves checked against measurements. In 356 oxide cells both constants were a median 2% above those of a method in VASP, whose static constant erred by about 25% against measured oxides. That one was 1.6 to 1.8 times too high for five of nine films with much La or Zr, and only 0.4 to 0.6 of the four highest measured constants, those of Nb₂O₅, SrTa₂O₆, LaLuO₃ and a bismuth borate.", "electronic_dielectric_constant": 2.41, "static_dielectric_constant": 5.64, "mean_born_charges_e": {"Al": 2.65, "O": -1.7, "Si": 3.26, "Ti": 3.92}}, "run_times": ["r²SCAN+rVV10 relaxation, perturbation theory with a field and Allen–Feldman sums in our DFT code (102 atoms): 507 s on 16 vCPUs (AMD EPYC)."]}